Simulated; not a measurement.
{"formula": "Zr2FeNiSb2", "space_group": "I-42d", "property": "lattice thermal conductivity", "of": {"temperature_K": 300}, "method": {"name": "the phonons' Boltzmann equation with three-phonon, four-phonon and isotope scattering, and wave-like tunnelling between branches, on forces from r²SCAN", "program": "The DFT code, phono3py 4.13 and FourPhonon 1.3, with our own scripts for the force constants", "known_error": "In our test of r²SCAN near 300 K on 44 crystals that are bonded in three dimensions, it lay typically 13% above single crystals' measured values and 50% above polycrystals', and one in ten was off by a factor of 2."}, "notes": ["The conductivity is a mean over directions, for the perfect lattice as it is at 0 K, whether or not that survives to this temperature.", "The force constants were fitted to the forces in 118 randomly displaced supercells, with Born charges found by perturbation theory with r²SCAN.", "The strongest bonds set the cubic forces' share, which says little of a loosely held atom.", "The carriers' medians are weighted by the heat that each mode carries, and that of the free path needn't be the product of the other two. These medians follow whichever modes still carry the heat, so more scattering can raise them.", "Branches are counted from the lowest at each wavevector.", "The phonons' mesh has 810 wavevectors, and a listed mode's share of the heat is that of all its equivalent wavevectors together. The modes nearest Γ also stand for the longer waves that the mesh misses, so their shares, and those of the lowest frequencies, depend on the mesh.", "Tunnelling between branches is in the conductivity, and is left out of the shares of the heat and of the medians.", "The crystal is taken as perfectly ordered, and any mixing of its elements on one kind of site, as in a solid solution, would usually lower the conductivity, and greatly if their masses differ widely.", "Wavevectors q are in the reciprocal axes of the conventional cell.", "The values leave out spin–orbit coupling."], "caution": "The crystal's structure or ground state is in some doubt; see the notes after the results.", "values": {"conductivity_W_per_m_K": 17, "isotopically_pure_conductivity_W_per_m_K": 18, "conductivity_in_100_nm_grains_W_per_m_K": 11, "frequency_below_which_heat_is_carried_in_100_nm_grains_cm-1": {"50%": 110, "90%": 175}, "percent_of_heat_by_the_lowest_three_branches_in_100_nm_grains": 43, "lattice_thermal_diffusivity_mm2_per_s": 8.2, "isochoric_heat_capacity_MJ_per_m3_K": 2.05, "heat_carriers": {"median_free_path_nm": 44, "median_speed_km_per_s": 2.9, "median_lifetime_ps": 14, "percent_of_heat_capacity_that_carries_half_the_heat": 3.4}, "frequency_below_which_heat_is_carried_cm-1": {"50%": 93, "90%": 167}, "percent_of_heat_by_frequency_cm-1": {"0 to 20": 4, "20 to 40": 9, "40 to 60": 13, "60 to 80": 16, "80 to 100": 12, "100 to 120": 13, "120 to 140": 14, "140 to 160": 8, "160 to 180": 6, "180 to 200": 3, "over 200": 3}, "percent_of_heat_by_branch": {"1": 17, "2": 19, "3": 19, "4": 3, "5": 2, "6": 4, "7 to 36": 35}, "modes_that_carry_the_most_heat": [{"branch": 3, "at": "q = (1/9, 0, 1/5)", "equivalent_wavevectors": 8, "frequency_cm-1": 45, "speed_km_per_s": 5.4, "lifetime_ps": 47, "percent_of_heat": 2.4}, {"branch": 3, "at": "q = (1/9, 0, 0)", "equivalent_wavevectors": 4, "frequency_cm-1": 36, "speed_km_per_s": 5.8, "lifetime_ps": 60, "percent_of_heat": 2.1}, {"branch": 3, "at": "q = (1/9, 1/9, 1/5)", "equivalent_wavevectors": 8, "frequency_cm-1": 55, "speed_km_per_s": 5.2, "lifetime_ps": 34, "percent_of_heat": 1.4}, {"branch": 2, "at": "q = (1/9, 0, 0)", "equivalent_wavevectors": 4, "frequency_cm-1": 18, "speed_km_per_s": 2.9, "lifetime_ps": 150, "percent_of_heat": 1.4}, {"branch": 1, "at": "q = (1/9, 0, 0)", "equivalent_wavevectors": 4, "frequency_cm-1": 17, "speed_km_per_s": 2.9, "lifetime_ps": 150, "percent_of_heat": 1.4}, {"branch": 3, "at": "q = (2/9, 1/9, 1/5)", "equivalent_wavevectors": 16, "frequency_cm-1": 80, "speed_km_per_s": 5.2, "lifetime_ps": 19, "percent_of_heat": 1.3}, {"branch": 3, "at": "q = (1/9, 1/9, 0)", "equivalent_wavevectors": 4, "frequency_cm-1": 47, "speed_km_per_s": 5.4, "lifetime_ps": 46, "percent_of_heat": 1.2}, {"branch": 1, "at": "q = (1/9, 0, 1/5)", "equivalent_wavevectors": 8, "frequency_cm-1": 24, "speed_km_per_s": 2.9, "lifetime_ps": 77, "percent_of_heat": 1.1}], "heat_capacity_weighted_anharmonic_linewidth_percent_of_frequency": 0.52, "cubic_forces_at_classical_thermal_displacements_percent_of_harmonic": 12, "four_phonon_percent_of_heat_carrying_phonons_scattering": 4, "tunnelling_percent_of_conductivity": 3}, "structure": {"cell": {"a": 6.092, "c": 12.17}, "sites": [["Zr", "8d", 0.246, 0.25, 0.125], ["Fe", "4a", 0, 0, 0], ["Ni", "4b", 0, 0, 0.5], ["Sb", "8d", 0.7548, 0.25, 0.125]], "relaxed_in": "r²SCAN", "starting_structure": "a calculated one from the Open Quantum Materials Database"}, "ground_state": {"method": "r²SCAN", "program": "dft", "energy_above_hull_meV_per_atom": 0, "magnetic_order": "none"}, "notes_on_the_results": {"notes": ["The conductivity is the same in every direction, to within 0.1%.", "The conductivity would be 4% higher without four-phonon scattering, and unchanged in the relaxation-time approximation.", "Our own correction for the longest sound waves, which phono3py's mesh samples poorly, gives 6% of the conductivity.", "The grains' walls are taken to scatter every phonon. The conductivity in grains includes 0.56 W/(m K) of tunnelling, which was calculated again with the walls' scattering added to the modes' widths.", "Tunnelling isn't calculated again for the mean values without four-phonon scattering and with one isotope of each element, but is held at 0.56 W/(m K).", "By the fitted force constants, the lowest optical mode at Γ is 94 cm⁻¹, with 60% of its kinetic energy on Sb and 40% on Zr; and the lowest mode of the waves that double the cell, at the zone-boundary point q = (0, 0, 1), is 73 cm⁻¹, moving the atoms mostly perpendicular to c, with 50% of its kinetic energy on Sb and 33% on Zr. A mode can be low because its atoms are heavy, so these shares needn't show which atom is held most loosely.", "A separate calculation of its harmonic spectrum, by frozen waves, found no imaginary mode at its own wavevectors.", "The remaining notes are on the crystal's structure and ground state.", "Without spin–orbit coupling, a narrow gap in r²SCAN of a compound of Sb, Te, Hg or Tl can be too wide as well as too narrow."]}, "run_times": {"this_property": ["Drawing of randomly displaced supercells: 2 s on 4 vCPUs (Intel Xeon).", "r²SCAN single point, 112 runs: from 11 s (36 atoms, 12 k-points) to 88 s (60 atoms, 12 k-points) on 16 vCPUs, summing to 61 min.", "r²SCAN single point, 10 runs (36 atoms, 9 k-points): 43 to 48 s each on 4 vCPUs (Intel Xeon), summing to 7.5 min.", "r²SCAN DFPT permittivity and Born charges with their ground state (12 atoms, 5×5×5 k-mesh, further k-points of its own for the field's response): 13 s on 16 vCPUs (AMD EPYC).", "phono3py and FourPhonon, phonon Boltzmann transport with three-phonon scattering and randomly sampled four-phonon processes, after a fit of force constants to given forces (12 atoms, 810 three-phonon q-points): 5.2 min on 16 vCPUs (AMD EPYC).", "Together these used 18 vCPU-hours."]}}